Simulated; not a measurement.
{"formula": "C11H10Cl2N2NiO", "space_group": "P-1", "property": "relaxed structure and formation energy", "method": {"name": "r²SCAN+rVV10", "program": "dft", "known_error": "On molecular and organic crystals with hydrogen in our tests, none with a Hubbard U, it put 14 formation energies 0.1 eV per atom below their measured enthalpies, and made volumes 5% too small, on average. Its competing phases and elements may have used any of our builds. Put on one zero, their energies agreed within 0.13 meV per atom in nine of ten, but about one magnetic run in fifty ended in another state."}, "notes": ["DFT took every step of the relaxation. No distortion of lower symmetry was looked for, except any that an order of spins or orbitals brings, so the crystal may be unstable against one.", "The hull is built from a list of measured and predicted phases of these elements, in the same method. Most of those were relaxed by a learned potential and then loosely by DFT, which in a few left the potential's cell as it was.", "In our tests the cohesive energies of 22 transition metals missed by 0.4 eV per atom on average, and a compound carries its elements' errors in proportion.", "The formation energy leaves out zero-point energy, which matters with so much hydrogen.", "The cohesive energy is relative to free atoms, and not to free molecules.", "An organic compound can lie far above the hull and still keep, since its bonds change only over high barriers.", "The groups are judged by their atoms' distances, and leave out bonds to metals.", "A label such as N1 counts that element's sites, in the structure's order.", "Our list of phases has no other structure of this formula, so none was compared.", "Without a U, the gap in r²SCAN+rVV10 of a compound with moments on an open d shell can be several times too narrow.", "r²SCAN+rVV10 can choose the wrong magnetic order, or give one to a crystal that really has none."], "caution": "Some of these results are doubtful; see the notes after them.", "structure": {"cell": {"a": 7.794, "b": 8.738, "c": 9.658, "alpha": 75.39, "beta": 70.25, "gamma": 70.27}, "sites": [["N", "2i", 0.004, 0.1753, 0.139], ["N", "2i", 0.208, 0.1152, 0.8696], ["H", "2i", 0.037, 0.8783, 0.6345], ["H", "2i", 0.0121, 0.3067, 0.7798], ["H", "2i", 0.1804, 0.3443, 0.2784], ["H", "2i", 0.2447, 0.0481, 0.4587], ["H", "2i", 0.2802, 0.5295, 0.0492], ["H", "2i", 0.2273, 0.5574, 0.4191], ["H", "2i", 0.3393, 0.656, 0.5783], ["H", "2i", 0.3653, 0.9517, 0.7183], ["H", "2i", 0.4593, 0.4704, 0.7912], ["H", "2i", 0.4783, 0.087, 0.7317], ["Ni", "2i", 0.264, 1.0113, 0.0674], ["C", "2i", 0.064, 0.7302, 0.9754], ["C", "2i", 0.0954, 0.7977, 0.7228], ["C", "2i", 0.0549, 0.2326, 0.8777], ["C", "2i", 0.2311, 0.6032, 0.9543], ["C", "2i", 0.2166, 0.3185, 0.3817], ["C", "2i", 0.2641, 0.6727, 0.6928], ["C", "2i", 0.2509, 0.1633, 0.4759], ["C", "2i", 0.2402, 0.4272, 0.4473], ["C", "2i", 0.3317, 0.5722, 0.8103], ["C", "2i", 0.294, 0.188, 0.5922], ["C", "2i", 0.3433, 0.0799, 0.7256], ["O", "2i", 0.289, 0.35, 0.5754], ["Cl", "2i", 0.2277, 0.8418, 0.2907], ["Cl", "2i", 0.4479, 0.1836, 0.0415]], "relaxed_in": "r²SCAN+rVV10", "before_relaxation": {"source": "a measured one from the Crystallography Open Database", "space_group": "P-1", "cell": {"a": 8.044, "b": 8.566, "c": 10.061, "alpha": 77.52, "beta": 72.04, "gamma": 70.13}, "sites": [["N", "2i", 0.0284, 0.166, 0.1069], ["N", "2i", 0.2324, 0.1193, 0.8525], ["H", "2i", 0.0313, 0.8837, 0.6871], ["H", "2i", 0.0542, 0.304, 0.7807], ["H", "2i", 0.1777, 0.3463, 0.3187], ["H", "2i", 0.2185, 0.0772, 0.484], ["H", "2i", 0.2343, 0.5305, 0.0528], ["H", "2i", 0.2744, 0.533, 0.4045], ["H", "2i", 0.2962, 0.6683, 0.6392], ["H", "2i", 0.3809, 0.9685, 0.7034], ["H", "2i", 0.4016, 0.487, 0.8227], ["H", "2i", 0.4804, 0.0901, 0.7173], ["Ni", "2i", 0.2735, 0.9944, 0.0426], ["C", "2i", 0.0333, 0.7283, 0.9998], ["C", "2i", 0.0714, 0.8105, 0.7615], ["C", "2i", 0.0853, 0.2389, 0.8613], ["C", "2i", 0.1937, 0.5998, 0.9771], ["C", "2i", 0.2221, 0.3231, 0.3981], ["C", "2i", 0.2312, 0.6821, 0.732], ["C", "2i", 0.2448, 0.1723, 0.4908], ["C", "2i", 0.2757, 0.4246, 0.4459], ["C", "2i", 0.2941, 0.5746, 0.8406], ["C", "2i", 0.3118, 0.1928, 0.5906], ["C", "2i", 0.3636, 0.083, 0.715], ["O", "2i", 0.3334, 0.3483, 0.5649], ["Cl", "2i", 0.2381, 0.8317, 0.2512], ["Cl", "2i", 0.46, 0.1901, 0.0565]]}}, "values": {"formation_energy_eV_per_atom": -0.162, "energy_above_hull_meV_per_atom": 270, "cohesive_energy_eV_per_atom": 4.91, "band_gap_eV": 1.36, "gap_is_direct": false, "least_direct_gap_eV": 1.46, "density_g_per_cm3": 1.82, "volume_Å3_per_atom": 10.66, "magnetic_order": "ferromagnetic", "kind_of_order_is_decided_in_this_method": false, "net_moment_μB_per_formula_unit": 2.0, "covalent_groups_of_non_metals_per_formula_unit": {"C11H10N2O": 1}, "dimensions_of_bonding": 0, "is_polar": false, "nearest_neighbours_Å": {"H–C": 1.08, "N–C": 1.28, "C–C": 1.36, "C–O": 1.36, "N–Ni": 2.02, "Ni–Cl": 2.28}, "neighbours": {"N1": "2 C at 1.33 and 1.35 Å (119° apart) and 1 Ni at 2.06 Å", "N2": "2 C at 1.28 and 1.46 Å (121° apart) and 1 Ni at 2.02 Å", "H1, H2, H3, H4, H5, H6, H7, H8, H9 and H10": "1 C at 1.08 to 1.10 Å", "Ni": "2 N at 2.02 and 2.06 Å (80° apart) and 3 Cl (1 at 2.28, 1 at 2.33 and 1 at 2.40 Å) [distorted NiN₂Cl₃ square pyramid]", "C1": "1 N at 1.35 Å and 2 C at 1.39 and 1.46 Å", "C2 and C3": "1 H at 1.08 to 1.09 Å, 1 N at 1.28 to 1.33 Å and 1 C at 1.39 to 1.46 Å (N–C–C 118 to 122°)", "C4, C5, C6, C7 and C9": "1 H at 1.08 Å and 2 C at 1.36 to 1.43 Å (C–C–C 106 to 119°)", "C8": "1 H at 1.08 Å, 1 C at 1.36 Å and 1 O at 1.36 Å (C–C–O 110°)", "C10": "2 C at 1.36 and 1.47 Å and 1 O at 1.37 Å", "C11": "2 H at 1.09 and 1.10 Å (106° apart), 1 N at 1.46 Å and 1 C at 1.47 Å (N–C–C 116°)", "O": "2 C at 1.36 and 1.37 Å (107° apart)", "Cl1": "1 Ni at 2.28 Å", "Cl2": "2 Ni at 2.33 and 2.40 Å (92° apart)"}, "shortest_distances_of_other_pairs_Å": {"Ni–Ni": 3.42}, "lowest_mixture_of_other_formulas": [{"formula": "NH4Cl", "space_group": "P-43m", "share_of_atoms": 0.444, "formation_energy_eV_per_atom": -0.706, "structure_is_from": "the Materials Project"}, {"formula": "C", "share_of_atoms": 0.407}, {"formula": "H2O", "space_group": "R-3", "share_of_atoms": 0.111, "formation_energy_eV_per_atom": -1.067, "structure_is_from": "the Materials Project"}, {"formula": "Ni", "share_of_atoms": 0.037}], "energy_above_that_mixture_meV_per_atom": 270}, "measured": ["Measured at 298 K: a = 8.044 Å, b = 8.566 Å, c = 10.061 Å, α = 77.52°, β = 72.04° and γ = 70.13° (Xia et al., Acta Crystallographica E, 2008; COD 2218546). The relaxed volume is 6.5% smaller. In the measured cell, the relaxed fractional coordinates put the farthest atom 0.61 Å from its measured place. One Ni atom's 2 nearest Cl in the measured crystal lie at a mean of 2.26 Å, and in the relaxed one the same atoms lie at a mean of 2.34 Å. Either the calculation or the measurement may be at fault, since published coordinates are often much less sure than the cell."], "notes_on_the_results": {"notes": ["Another state ties with parallel spins, which are shown by convention.", "Its volume ends 6% smaller than in the measured structure from which it began. The calculation leaves out thermal and zero-point expansion.", "Through its 2 N and 3 Cl, Ni shares an edge with 1 Ni. That count leaves out C and O.", "The strongest bonds, judged by their lengths, form separate Ni₂C₂₂O₂N₄H₂₀Cl₄ groups, and the shortest contact between those is H–H at 2.44 Å. Between atoms other than H it is C–O at 3.22 Å.", "Started from a learned potential's guess instead, DFT ends with 54 of the 54 atoms over 0.15 Å from the places that are given, by up to 1.05 Å for H, in a cell that is strained by up to 13%, and with other spins. That is 552 meV higher for all 54 atoms together, or 10 meV per atom.", "The formation energy is relative to N₂ molecules, H₂ molecules, ferromagnetic fcc Ni, graphite, O₂ molecules and Cl₂ molecules.", "The magnetic order is undecided, since the lowest states are too close to rank with confidence.", "The gap depends on the order: in r²SCAN+rVV10 and on the same k-points, another state, with opposed spins and no net moment, has a gap that is 0.09 eV wider.", "The band gap runs from the top of the valence bands at the zone-boundary point k = (0.5, 0.5, 0) in the majority spin to the bottom of the conduction bands at the zone-boundary point k = (0.5, 0, 0) in the other. The least direct gap within one spin lies at the zone-boundary point k = (0.5, 0.5, 0). Here k is in the reciprocal axes of the conventional cell."]}, "run_times": {"relaxation_and_ground_state": ["The learned potential PET-OMat, first guess at the structure, which DFT may not use (54 atoms): 21 s on 4 vCPUs (Intel Xeon).", "r²SCAN+rVV10 single point, 26 runs: from 5 s (54 atoms, 12 k-points, light settings) to 70 s (54 atoms, 3×3×3 k-mesh, spin-polarised) on 16 vCPUs, summing to 5.8 min.", "r²SCAN+rVV10 relaxation, 11 runs: from 10 s (54 atoms, 18 k-points, 2 steps) to 77 s (108 atoms, 40 k-points, spin-polarised, 2 steps) on 16 vCPUs, summing to 6.8 min.", "r²SCAN+rVV10 single point with band energies, 3 runs (54 atoms, 80 k-points, spin-polarised): from 61 s (bands at 60 k-points) to 3.9 min (bands at 94 k-points) on 16 vCPUs, summing to 6.1 min.", "Together these used 5.0 vCPU-hours."]}}